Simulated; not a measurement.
{"formula": "K2ReH9", "space_group": "P-62m", "property": "relaxed structure and ground state", "method": {"name": "revPBE", "program": "dft", "in_general": "The crystal is relaxed with density functional theory in a plane-wave PAW code, using revPBE, a GGA functional, with spin. DFT starts from a learned potential's guess (PET-MAD or PET-OMat) where that lies near the starting structure, and from the starting structure too where the guess goes far. A few collinear magnetic orders are tried wherever a moment survives, and the relaxation keeps the starting symmetry unless such an order lowers it. All this is at 0 K, for perfectly ordered crystals, without zero-point energy, spin–orbit coupling, a Hubbard U or long-range dispersion forces."}, "structure": {"cell": {"a": 9.809, "c": 5.77}, "sites": [["K", "3f", 0.4075, 0, 0], ["K", "3g", 0.7374, 0, 0.5], ["Re", "1a", 0, 0, 0], ["Re", "2d", "1/3", "2/3", 0.5], ["H", "3f", 0.8282, 0, 0], ["H", "6i", 0.1239, 0, 0.2086], ["H", "6k", 0.1486, 0.5123, 0.5], ["H", "12l", 0.2238, 0.6885, 0.2868]], "relaxed_in": "revPBE", "starting_structure": "a measured one from the Crystallography Open Database", "before_relaxation": {"space_group": "P-62m", "cell": {"a": 9.599, "c": 5.549}, "sites": [["K", "3f", 0.4124, 0, 0], ["K", "3g", 0.7373, 0, 0.5], ["Re", "1a", 0, 0, 0], ["Re", "2d", "1/3", "2/3", 0.5], ["H", "3f", 0.825, 0, 0], ["H", "6i", 0.1288, 0, 0.2077], ["H", "6k", 0.1442, 0.5127, 0.5], ["H", "12l", 0.2238, 0.6916, 0.2805]]}}, "values": {"volume_Å3_per_atom": 13.35, "density_g_per_cm3": 2.83, "formation_energy_eV_per_atom": -0.204, "band_gap_eV": 5.31, "least_direct_gap_eV": 5.48, "magnetic_order": "none"}, "measured": ["Measured at an unlisted temperature: a = 9.599 Å and c = 5.549 Å (Bronger et al., Zeitschrift für anorganische und allgemeine Chemie 625, 1143, 1999; COD 1520899). The relaxed volume is 8.6% larger. In the measured cell, the relaxed fractional coordinates put every atom within 0.05 Å of its measured place."], "notes_on_the_results": {"notes": ["Relaxed K₂ReH₉: space group P-62m, 36 atoms in the primitive cell, 13.35 Å³ per atom, 2.83 g/cm³", "Neighbours: K1 has 14 H at 3.02 to 3.16 Å. K2 has 14 H at 2.76 to 3.20 Å. Re1 and Re2 have 9 H at 1.68 to 1.72 Å [ReH₉ tricapped trigonal prism]. H1 has 1 Re at 1.68 Å and 2 K at 3.02 Å. H2 and H4 have 1 Re at 1.71 to 1.72 Å and 3 K at 2.76 to 3.13 Å. H3 has 1 Re at 1.68 Å and 4 K (3 at 3.16 and 1 at 3.20 Å). The shortest K–Re distance is 3.67 Å.", "Formation energy: −0.204 eV per atom, from bcc K (space group Im-3m), hcp Re (space group P6_3/mmc) and H₂ molecules.", "Magnetism: no moments survive from a start with parallel spins.", "Band gap (revPBE): 5.31 eV, indirect, from A to Γ. The least direct gap is 5.48 eV, at H."]}, "run_times": {"this_calculation": ["The learned potential PET-MAD, first guess at the structure, which DFT may not use (36 atoms): 11 s on 4 vCPUs (AMD EPYC).", "revPBE single point, 2 runs (36 atoms): 35 s (112 k-points) and 43 s (36 k-points, spin-polarised) on 4 vCPUs (AMD EPYC).", "revPBE relaxation (36 atoms, 36 k-points, 7 steps): 50 s on 4 vCPUs (AMD EPYC).", "revPBE single point with band energies, 2 runs (36 atoms, 36 k-points): 8 s (bands at 27 k-points) and 9 s (bands at 45 k-points) on 16 vCPUs (AMD EPYC).", "Together these used 14 vCPU-minutes."]}}